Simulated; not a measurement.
{"formula": "Rb2NaLuCl6", "space_group": "Fm-3m", "property": "refractive index and optical absorption", "method": {"name": "r²SCAN+rVV10 by independent particles, moved to HSE06's gap, without excitons, local fields, phonons or spin–orbit coupling", "program": "dft", "known_error": "In our tests on 54 crystals with direct gaps over 1.2 eV, it missed the refractive index measured below the gap by 3% on average, while Abbe numbers were about a quarter too high, and absorption near the edge was often only half the measured."}, "notes": ["The onsets rest on HSE06's gap, which is too narrow in such halides, and leave out excitons, which lower a real edge and so take back part of that error. In our tests on five, that gap lay from 1.5 eV under the measured edge of absorption to 0.3 above it.", "The remaining notes are on the crystal's structure and ground state.", "The gap of a halide in r²SCAN+rVV10 is typically 25 to 35% too narrow, by our tests."], "caution": "Some of these results are doubtful; see the notes after them.", "values": {"refractive_index_at_long_wavelengths": 1.66, "electronic_permittivity": 2.77, "refractive_index_at_589_nm": 1.68, "abbe_number": 44, "onset_of_direct_absorption_at_1_per_μm_eV": 6.77, "onset_above_band_gap_eV": 0.2, "onset_of_direct_absorption_at_10_per_μm_eV": 6.92, "direct_absorption_at_589_nm_per_μm": 0, "efficiency_of_an_ideal_solar_cell_0.5_μm_thick_by_direct_absorption_percent": 0.0}, "structure": {"cell": {"a": 10.439}, "sites": [["Rb", "8c", 0.25, 0.25, 0.25], ["Na", "4a", 0, 0, 0], ["Lu", "4b", 0.5, 0.5, 0.5], ["Cl", "24e", 0.2551, 0, 0]], "relaxed_in": "r²SCAN+rVV10", "starting_structure": "a calculated one from the Alexandria database"}, "ground_state": {"method": "r²SCAN+rVV10", "program": "dft", "energy_above_hull_meV_per_atom": 8, "magnetic_order": "none"}, "notes_on_the_results": {"notes": ["Every transition is moved up by 0.69 eV, which makes the least direct gap 6.57 eV, as in HSE06. That is also its band gap.", "The transition across r²SCAN+rVV10's least direct gap, at Γ, is forbidden or nearly so: its Kane energy 2|p|²/m is under 0.01 eV. The first transition at that point whose mean Kane energy is 1 eV or more lies 0.19 eV higher.", "Up to 14 eV, the mean ε₂, smoothed by 0.1 eV, has peaks of 4.5 at 7.3 eV, 4.5 at 10.2 eV and 2.7 at 13.1 eV.", "Spin–orbit coupling, which is left out, narrows the band gap by 0.05 eV, and may move the onsets by as much.", "The remaining notes are on the crystal's structure and ground state.", "The crystal lies 8 meV per atom above another structure of this formula, one from our own calculations in space group I4/m."]}, "run_times": {"this_property": ["HSE06 single point with band energies (10 atoms, 16 k-points, bands at 2 k-points): 10 s on 16 vCPUs (Intel Xeon).", "r²SCAN+rVV10 single point with independent-particle optics (10 atoms, 4×4×4 k-mesh, 107 bands, k·p interpolation between the k-points): 20 s on 4 vCPUs (AMD EPYC).", "r²SCAN+rVV10 single point with independent-particle optics (10 atoms, 4×4×4 k-mesh, 1 k-point for the optics, 37 empty bands): 12 s on 4 vCPUs (AMD EPYC).", "Together these used 4.8 vCPU-minutes."]}}